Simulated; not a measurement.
{"subject": "Diffusion of one Sn adatom on Pt(100)", "series": ["Adatoms on Pt(100), in which the adatom changes", "Sn adatoms on metals' fcc (100) faces, in which the substrate's metal changes"], "substrate": "The cell has Pt₈₀ and one adatom, in 11.10 × 11.10 Å at 90°, and is 23.4 Å high. It was cut from the fcc crystal (a = 3.926 Å in r²SCAN+rVV10), with close-packed rows along x, and its lowest 32 atoms are held. The clean slab was relaxed in each semilocal method, also from one random shake, which found nothing lower by over 0.02 eV. No other reconstruction was tried, whatever the real face does.", "method": {"r²SCAN+rVV10": "Plane-wave PAW in the DFT code, with a cutoff of 570 eV (the middle of a smooth one), 3 × 3 k-points centred on Γ, Gaussian smearing of 0.15 eV extrapolated to zero, and a dipole correction. Sites and saddles were run without spin, unless a test of each found a lower magnetic state. Each site and saddle is converged to 0.03 eV/Å on DFT's own forces, and each saddle's DFT curvature along its path is negative or nearly zero, unless a doubt says otherwise. Forces had an SCF tolerance of 1e-6 eV an atom, which is looser than the default. Each energy had the default, and the program's search for lower electronic states.", "PBEsol": "Converged in the same way at its own lattice constant (-0.2%), with a cutoff of 420 eV. Its points began at r²SCAN+rVV10's, and it had no search of its own for other sites or paths.", "RPBE": "Converged in the same way at its own lattice constant (+1.7%), with a cutoff of 420 eV. Its points began at r²SCAN+rVV10's, and it had no search of its own for other sites or paths.", "search": "The learned potential PET-MAD-S v1.6.0, corrected to this case's 14 r²SCAN+rVV10 points, proposed the structures. From 5 unlike places it found 1 site and traced 1 path between sites, and 2 exchanges with one surface atom, of which DFT followed the lowest if it came within about 0.6 eV of the hops. Every energy here is DFT's, but which sites a saddle joins, and the stability of each point in other directions, rest on that corrected potential.", "left_out": "The energies have no zero-point or thermal part, and no spin–orbit coupling. The cell is neutral, and the surface has no defects but those named."}, "known_errors": ["Against 87 measured barriers on flat faces, mostly of metals, r²SCAN+rVV10's median error is 26% (0.08 eV), more often too high than too low, which misses our mark of 20%. Between cases that share an adatom or a substrate and differ by over 0.1 eV, it has the right order in 169 of 186 pairs, with a mean error of 47% of the mean difference. The measurements have errors too, and those of different laboratories sometimes differ severalfold. On the 67 that all three have, the median errors are 25% in r²SCAN+rVV10, 26% in PBEsol and 19% in RPBE.", "Against 26 measured adsorption energies of metal atoms, nearly all on metals, r²SCAN+rVV10's median error is 26% (0.53 eV; always guessing the measured median gives 15%), and it binds too strongly in 21. That misses our mark of 10%.", "A harder search from other starts, begun on another potential, was made for 24 random cases of this sort. It changed none of 31 barriers by over 0.03 eV, and 2 more had a value in only one of the searches. Rearranged structures are only met by chance, and it met one over 0.1 eV below the usual search's lowest in 1 of those cases. In one its lowest site was 1.6 eV (20%) higher.", "In 15 random cases on flat metals, two more layers with a finer k-mesh and more vacuum changed barriers by a mean of 0.01 eV (2% of their mean size) and at most 0.03 eV, and adsorption energies by a mean of 0.04 eV (1% or less of their mean size) and at most 0.14 eV. In 1 case the larger cell gave no barrier. In one more the two cells' lowest sites were unlike structures, 2.8 eV apart.", "In 11 random cases on flat metals, a wider cell changed barriers by a mean of 0.01 eV (3% of their mean size) and at most 0.07 eV, and adsorption energies by a mean of 0.04 eV (1% of their mean size) and at most 0.11 eV. In one more the two cells' lowest sites were unlike structures, 1.1 eV apart."], "meanings": "An adsorption energy is from the clean slab and the free atom, and is negative where the atom binds. A barrier for hopping is the highest saddle on the lowest route that was found from the adatom's lowest site to a copy of it, less that site's energy. A structure counts as rearranged, and not as a site, if an atom of the slab has left its place, or if the adatom lies over 2 Å below where it would touch the slab from above (by covalent radii).", "energies_eV": {"barrier for hopping, in the easiest direction": {"r²SCAN+rVV10": 0.857, "PBEsol": 0.853, "RPBE": 0.721}, "adsorption energy": {"r²SCAN+rVV10": -6.17, "PBEsol": -6.158, "RPBE": -5.1}}, "not_found": ["The barrier for exchange with a surface atom isn't given in r²SCAN+rVV10, PBEsol and RPBE, as r²SCAN+rVV10's lowest route ends halfway, with the two atoms sharing one place, and the rest of the way may be far higher. That route's top lies 0.72, 0.81 and 0.62 eV above the site.", "The energy after an exchange from the adatom's lowest site isn't given in r²SCAN+rVV10, as that exchange was followed only halfway."], "agreement_between_methods": ["The barrier for hopping spans 0.136 eV among these 3 methods, or 17% of their mean size.", "The adsorption energy spans 1.070 eV among these 3 methods, or 18% of their mean size.", "They agree on the sign of each energy that more than one of them gives."], "rates_per_second": {"about": "At 25, 100, 250 and 400 °C, for crossing one copy of that saddle from the site that its barrier counts from, by transition-state theory with no tunnelling or recrossing. Every method takes r²SCAN+rVV10's prefactors, which treat the adatom alone, on a held slab, as a quantum harmonic oscillator. The prefactors haven't been checked against measurements, and an error of 0.1 eV in a barrier changes a rate 49-fold at 25 °C and 5.6-fold at 400 °C.", "hopping, in the easiest direction": {"prefactor": "2.7e12, 2.7e12, 2.7e12, 2.7e12 (from vibrations of 3.2, 3.2 and 4.2 THz at the site, and 3.1 and 5.2 THz across the saddle)", "r²SCAN+rVV10": "8.7e-3, 7.1e0, 1.5e4, 1.0e6", "PBEsol": "1.0e-2, 8.1e0, 1.6e4, 1.1e6", "RPBE": "1.7e0, 4.9e2, 3.0e5, 1.1e7", "fastest_over_slowest": "2.0e2, 69, 20, 10"}}, "routes_in_r²SCAN+rVV10": {"barrier for hopping, in the easiest direction": "Routes of this height span the whole plane. On the corrected potential one of them has 1 move, of 2.8 Å, and advances by (0.0, 2.8) Å."}, "sites_and_saddles_in_r²SCAN+rVV10": {"lowest site": {"place": "a fourfold hollow", "nearest_neighbours_A": "4 Pt at 2.67", "height_over_the_clean_slab's_outermost_atom_A": 1.83, "most_displaced_atom_of_the_slab": "Pt, by 0.11 Å", "adatom's_Bader_charge_e": 0.81, "adatom's_Hirshfeld_moment_muB": 0.0, "change_in_the_work_function_eV": -0.32, "atoms_around_the_adatom_A": "Sn 0.00 0.00 0.00; Pt 1.43 1.43 -1.73; Pt -1.43 1.43 -1.73; Pt -1.43 -1.43 -1.73; Pt 1.43 -1.43 -1.73; Pt 0.00 0.00 -3.70"}, "saddle of the hop": {"energy_over_the_lowest_site_eV": 0.857, "place": "a bridge", "nearest_neighbours_A": "2 Pt at 2.55", "height_over_the_clean_slab's_outermost_atom_A": 2.17, "most_displaced_atom_of_the_slab": "Pt, by 0.10 Å", "adatom's_Bader_charge_e": 0.82, "adatom's_Hirshfeld_moment_muB": 0.0, "change_in_the_work_function_eV": -0.47, "adatom's_rough_share_of_the_motion_along_the_path": 0.95, "atoms_around_the_adatom_A": "Sn 0.00 0.00 0.00; Pt 0.00 -1.46 -2.10; Pt 0.00 1.46 -2.10; Pt -2.78 -1.39 -2.15; Pt -2.78 1.39 -2.15; Pt 2.78 -1.39 -2.15; Pt 2.78 1.39 -2.15"}, "saddle of the exchange, whose barrier isn't given": {"energy_over_the_lowest_site_eV": 0.722, "nearest_neighbours_A": "3 Pt at 2.57, 1 Pt at 2.76", "height_over_the_clean_slab's_outermost_atom_A": 1.39, "most_displaced_atom_of_the_slab": "Pt, by 1.40 Å, with its neighbours 2 Pt at 2.53, 1 Sn at 2.57, 1 Pt at 2.85, 1 Pt at 2.97 Å", "adatom's_Bader_charge_e": 0.88, "adatom's_Hirshfeld_moment_muB": 0.0, "change_in_the_work_function_eV": -0.27, "adatom's_rough_share_of_the_motion_along_the_path": 0.25, "atoms_around_the_adatom_A": "Sn 0.00 0.00 0.00; Pt -1.79 -1.79 -0.46; Pt 1.86 -1.18 -1.32; Pt -1.18 1.86 -1.32; Pt 1.72 1.72 -1.30; Pt 0.28 0.28 -3.17; Pt 0.32 -2.41 -3.21; Pt -2.41 0.32 -3.21"}, "halfway structure of the exchange": {"energy_over_the_lowest_site_eV": 0.559, "nearest_neighbours_A": "1 Pt at 2.55, 2 Pt at 2.58, 1 Pt at 3.02", "height_over_the_clean_slab's_outermost_atom_A": 1.07, "most_displaced_atom_of_the_slab": "Pt, by 2.14 Å, with its neighbours 2 Pt at 2.54, 1 Sn at 2.55, 1 Pt at 2.73 Å", "adatom's_Bader_charge_e": 0.99, "adatom's_Hirshfeld_moment_muB": 0.0, "change_in_the_work_function_eV": -0.29, "atoms_around_the_adatom_A": "Sn 0.00 0.00 0.00; Pt -1.78 -1.78 0.37; Pt 2.26 -0.70 -1.03; Pt -0.70 2.26 -1.03; Pt 0.69 0.69 -2.86; Pt 2.13 2.13 -1.03; Pt 0.70 -2.01 -2.88; Pt -2.01 0.71 -2.88; Pt -3.53 -0.60 -1.04; Pt -0.60 -3.53 -1.04; Pt -2.00 -2.00 -2.90"}}, "clean_surface": {"work_function_eV": {"r²SCAN+rVV10": 5.83, "PBEsol": 5.8, "RPBE": 5.51}, "top_layer's_d_band_centre_from_the_Fermi_level_eV": {"r²SCAN+rVV10": {"Pt": -2.22}}}, "free_atom": {"moment_muB": {"r²SCAN+rVV10": 2.0, "PBEsol": 2.0, "RPBE": 2.0}, "has_fractional_occupations_in": ["PBEsol"]}, "run_times": ["r²SCAN+rVV10 relaxation of a bulk metal in the DFT code (1 atoms): 10 s on 8 vCPUs (AMD EPYC).", "r²SCAN+rVV10 relaxation of a clean slab (80 atoms): 942 s on 16 vCPUs (AMD EPYC).", "search for sites and paths on the learned potential PET-MAD-S v1.6.0 (81 atoms): 119 s on 8 vCPUs (Intel Xeon).", "r²SCAN+rVV10 single points that steer the search in the DFT code, 2 runs (81 atoms): 15 to 26 s each on one H100.", "search for sites and paths on the learned potential PET-MAD-S v1.6.0, corrected to the DFT points so far, 2 runs (81 atoms): 216 to 276 s each on 8 vCPUs (Intel Xeon).", "r²SCAN+rVV10 points that settle a minimum, and its search for lower states, in the DFT code, 2 runs (81 atoms): 70 to 83 s each on one H100.", "r²SCAN+rVV10 points that settle a saddle, and its search for lower states, in the DFT code, 2 runs (81 atoms): 62 to 65 s each on one H100.", "r²SCAN+rVV10 single point of a clean slab, with the search for lower states, in the DFT code (80 atoms): 872 s on 16 vCPUs (AMD EPYC).", "r²SCAN+rVV10 states of a free atom in the DFT code (1 atoms): 113 s on 8 vCPUs (AMD EPYC).", "r²SCAN+rVV10 single points for the adatom's vibrations in the DFT code, 2 runs (81 atoms): 32 to 35 s each on one H100.", "PBEsol relaxation of a bulk metal in the DFT code (1 atoms): 7 s on 8 vCPUs (AMD EPYC).", "PBEsol relaxation of a clean slab, 2 runs (80 atoms): 21 to 359 s each on 16 vCPUs (AMD EPYC).", "PBEsol single point of a clean slab, with the search for lower states, in the DFT code (80 atoms): 288 s on 16 vCPUs (AMD EPYC).", "PBEsol states of a free atom in the DFT code (1 atoms): 70 s on 8 vCPUs (AMD EPYC).", "PBEsol points that settle a minimum, and its search for lower states, in the DFT code (81 atoms): 29 s on one H100.", "PBEsol points that settle a saddle, and its search for lower states, in the DFT code, 2 runs (81 atoms): 32 to 38 s each on one H100.", "RPBE relaxation of a bulk metal in the DFT code (1 atoms): 8 s on 8 vCPUs (AMD EPYC).", "RPBE relaxation of a clean slab, 2 runs (80 atoms): 20 to 306 s each on 16 vCPUs (AMD EPYC).", "RPBE single point of a clean slab, with the search for lower states, in the DFT code (80 atoms): 298 s on 16 vCPUs (AMD EPYC).", "RPBE states of a free atom in the DFT code (1 atoms): 39 s on 8 vCPUs (AMD EPYC).", "RPBE points that settle a minimum, and its search for lower states, in the DFT code (81 atoms): 30 s on one H100.", "RPBE points that settle a saddle, and its search for lower states, in the DFT code, 2 runs (81 atoms): 33 to 34 s each on one H100."]}